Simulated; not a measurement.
{"formula": "Li3TaO4", "space_group": "C2/m", "property": "lattice thermal conductivity", "of": {"temperature_K": 600}, "method": {"name": "the phonons' Boltzmann equation with three-phonon, four-phonon and isotope scattering, and wave-like tunnelling between branches, on forces from r²SCAN", "program": "The DFT code, phono3py 4.13 and FourPhonon 1.3, with our own scripts for the force constants", "known_error": "In our tests near 300 K, some in PBEsol, crystals that were too anharmonic for this method or had imaginary modes came out at 0.3 to 4 times the measured value."}, "notes": ["The crystal is taken as perfectly ordered, and any mixing of its elements on one kind of site, as in a solid solution, would usually lower the conductivity, and greatly if their masses differ widely.", "An element's sites are numbered in the order in which the structure lists them.", "Wavevectors q are in the reciprocal axes of the conventional cell.", "The values leave out spin–orbit coupling.", "The remaining notes are on the crystal's structure and ground state.", "In a wide-gap oxide of Ti, V, Nb, Ta, Mo or W, the gap in r²SCAN is typically 0 to 15% below the measured edge of absorption, by our tests."], "caution": "Some of these results are doubtful; see the notes after them.", "values": {"conductivity_W_per_m_K": null}, "structure": {"cell": {"a": 9.82, "b": 3.041, "c": 5.113, "beta": 102.5}, "sites": [["Li", "2a", 0, 0, 0], ["Li", "4i", 0.2486, 0, 0.7925], ["Ta", "2d", 0, 0.5, 0.5], ["O", "4i", 0.1119, 0, 0.3907], ["O", "4i", 0.38, 0, 0.1451]], "relaxed_in": "r²SCAN", "starting_structure": "a calculated one from the Open Quantum Materials Database"}, "ground_state": {"method": "r²SCAN", "program": "dft", "energy_above_hull_meV_per_atom": 60, "magnetic_order": "none"}, "notes_on_the_results": {"notes": ["The conductivity isn't settled, since at 600 K the calculated widths of its phonons are on average 17.9% of their frequencies, counting none as over 100%, and we trust this perturbation theory only up to 8%. Without four-phonon scattering, whose calculated rates are unsure once they are so high, the mean width would be 10.6%. The fitted force constants give no imaginary phonon.", "The solution itself came to 3.24 W/(m K), as a mean over directions. That and the figures below may be far off, and count as no values. In our tests, crystals that were too anharmonic mostly came out at 0.4 to 0.9 times their measured conductivities, but CuI at 4 times. The force constants were fitted to the forces in 178 randomly displaced supercells, with Born charges found by perturbation theory with r²SCAN.", "By direction, the solution came to 1.79 W/(m K) along a, 5.40 along b and 2.36 along c, and its principal values are 1.67, 2.65 and 5.40. The lowest lies 21° from a.", "The heat capacity is 4.11 MJ/(m³ K). In displacements as large as classical thermal motion's, the cubic forces are 23% of the harmonic ones. The strongest bonds set that figure, which says little of a loosely held atom. Over all the modes, most of which carry little heat, the phonons' widths are on average 17.9% of their frequencies, and would be 10.6% without four-phonon scattering. Four-phonon collisions make 19% of the scattering of those that carry the heat.", "Half of the heat is carried by phonons below 92 cm⁻¹, and nine tenths below 369, in a spectrum that reaches 823. Half is carried by free paths of over 5.1 nm, in modes that hold 1.6% of the heat capacity. Half is carried by phonons that are faster than 4.2 km/s, and half by those that live longer than 1.1 ps. These medians follow whichever modes still carry the heat, so more scattering can raise them. Those figures are of the mean over directions. In the worst one, half of the heat is carried by modes that hold 0.48% of the heat capacity, and the carriers' velocities have a median component that way of 2.2 km/s, and their lifetimes a median of 1.4 ps. In the best, those are 1.0%, 4.7 km/s and 0.96 ps.", "By frequency, in steps of 100 cm⁻¹ from zero, the shares of the heat are 52, 31, 5, 3, 3 and 2%, with 4% above 600. By branch, counted from the lowest at each wavevector, the first 6 carry 18, 26, 36, 5, 2 and 1%, and the other 18 together 13%.", "These are the 8 modes with the largest shares of the heat on this mesh of 1,350 wavevectors, each with its number of equivalent wavevectors, its frequency, speed and lifetime, and their joint share: branch 3 at q = (1/5, 1/15, 0), ×4, 60 cm⁻¹, 6.8 km/s, 4.5 ps, 2.5%; branch 3 at q = (0, 1/15, 0), ×2, 55 cm⁻¹, 7.5 km/s, 5.0 ps, 2.0%; branch 3 at q = (0, 1/15, 1/9), ×4, 67 cm⁻¹, 6.5 km/s, 2.8 ps, 1.4%; branch 3 at q = (1/5, 0, 0), ×2, 39 cm⁻¹, 5.6 km/s, 6.7 ps, 1.4%; branch 2 at q = (0, 1/15, 0), ×2, 31 cm⁻¹, 4.2 km/s, 11 ps, 1.3%; branch 3 at q = (1/5, 1/15, −1/9), ×4, 58 cm⁻¹, 7.0 km/s, 2.3 ps, 1.3%; branch 2 at q = (2/5, 1/15, 0), ×4, 61 cm⁻¹, 4.9 km/s, 5.7 ps, 1.2%; branch 2 at q = (1/5, 1/15, 0), ×4, 44 cm⁻¹, 4.2 km/s, 6.0 ps, 1.2%. The modes nearest Γ also stand for the longer waves that the mesh misses, so their shares, and those of the lowest frequencies, depend on the mesh. The four-phonon rates are sampled at random, so the lifetime and share of a mode that is scattered mostly that way can be far off.", "It would be 20% higher without four-phonon scattering, the same with one isotope of each element, and 5% lower by relaxation times, which treat every collision as resisting the flow. Tunnelling between modes gives 27% of it, or 0.89 W/(m K), which is left out of the shares of the heat above. Our own correction for the longest sound waves, which phono3py's mesh samples poorly, gives 6% of the conductivity. In grains of 100 nm, whose walls scatter every phonon, it is 3.01 W/(m K), or 93% as much. That includes 0.89 W/(m K) of tunnelling, which was calculated again with the walls' scattering added to the modes' widths. Of the heat in those grains, tunnelling aside, half is carried below 105 cm⁻¹ and nine tenths below 392, and the lowest three branches carry 78%. With tunnelling, the conductivity within such a grain is 1.67 W/(m K) along a, 5.03 along b and 2.19 along c. Tunnelling isn't calculated again for the mean values without four-phonon scattering and with one isotope of each element, but is held at 0.89 W/(m K).", "By the fitted force constants, the lowest optical mode at Γ is 103 cm⁻¹, moving the atoms mostly along b, with 52% of its kinetic energy on O (37% on O2 and 15% on O1), 31% on Ta and 18% on Li (16% on Li2); and the lowest mode of the waves that double the cell, at q = (1, 0, 1/2), is 18 cm⁻¹, moving the atoms mostly along b, with 68% of its kinetic energy on Ta, 21% on O (11% on O2 and 10% on O1) and 11% on Li (11% on Li2). Under 40 cm⁻¹ the fit can be off by tens of cm⁻¹, and can hide a weak instability. A mode can be low because its atoms are heavy, so these shares needn't show which atom is held most loosely.", "At 600 K its phonons are strongly damped. Heat then also shifts their frequencies, which is left out, and can change the value by a third or more.", "In its harmonic spectrum, by frozen waves, a mode at Γ or on the zone's boundary is too soft, beside the calculation's noise, to be sure of its frequency or that it's real.", "The remaining notes are on the crystal's structure and ground state.", "The crystal lies 60 meV per atom above another structure of this formula, a measured one (COD 2202041) in space group C2/c."]}, "run_times": {"this_property": ["Drawing of randomly displaced supercells: 2 s on 4 vCPUs (AMD EPYC).", "r²SCAN single point, 180 runs: from 5 s (24 atoms, 8 k-points) to 17 s (40 atoms, 12 k-points) on 4 vCPUs (AMD EPYC), summing to 30 min.", "r²SCAN single point, 2 runs (40 atoms, 3×3×3 k-mesh): 6 to 10 s each on 16 vCPUs (AMD EPYC).", "r²SCAN DFPT permittivity and Born charges with their ground state (8 atoms, 128 k-points, further k-points of its own for the field's response): 11 s on 16 vCPUs (AMD EPYC).", "phono3py and FourPhonon, phonon Boltzmann transport with three-phonon scattering and randomly sampled four-phonon processes, after a fit of force constants to given forces (8 atoms, 1,350 three-phonon q-points): 4.2 min on 16 vCPUs (AMD EPYC).", "Together these used 3.3 vCPU-hours."]}}